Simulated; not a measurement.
{"formula": "KNaSn2F6", "space_group": "R3", "property": "refractive index and optical absorption", "method": {"name": "r²SCAN by independent particles, moved to HSE06's gap, without excitons, local fields, phonons or spin–orbit coupling", "program": "dft", "known_error": "In our tests on 54 crystals with direct gaps over 1.2 eV, it missed the refractive index measured below the gap by 3% on average, while Abbe numbers were about a quarter too high, and absorption near the edge was often only half the measured."}, "notes": ["The onsets rest on HSE06's gap, which is too narrow in such halides, and leave out excitons, which lower a real edge and so take back part of that error. In our tests on five, that gap lay from 1.5 eV under the measured edge of absorption to 0.3 above it.", "Coordinates of k are in the reciprocal axes of the conventional cell.", "The remaining notes are on the crystal's structure and ground state.", "The gap of a halide in r²SCAN is typically 25 to 35% too narrow, by our tests."], "structure": {"cell": {"a": 6.616, "c": 14.58}, "sites": [["K", "3a", 0, 0, 0], ["Na", "3a", 0, 0, 0.4794], ["Sn", "3a", 0, 0, 0.2588], ["Sn", "3a", 0, 0, 0.7619], ["F", "9b", -0.0212, 0.2217, 0.3523], ["F", "9b", 0.1249, 0.7319, 0.5176]], "relaxed_in": "r²SCAN", "starting_structure": "a calculated one from the Alexandria database"}, "values": {"refractive_index_at_long_wavelengths": 1.61, "electronic_permittivity": 2.59, "refractive_index_at_589_nm": 1.64, "refractive_index_at_589_nm_by_polarisation": {"across c": 1.65, "along c": 1.62}, "birefringence_at_long_wavelengths": 0.03, "birefringence_at_589_nm": 0.039, "abbe_number": 27, "onset_of_direct_absorption_at_1_per_μm_eV": 5.16, "onset_above_band_gap_eV": 0.08, "onset_of_direct_absorption_at_10_per_μm_eV": 5.54, "direct_absorption_at_589_nm_per_μm": 0, "efficiency_of_an_ideal_solar_cell_0.5_μm_thick_by_direct_absorption_percent": 0.0}, "ground_state": {"method": "r²SCAN", "program": "dft", "energy_above_hull_meV_per_atom": 53, "magnetic_order": "none"}, "notes_on_the_results": {"notes": ["Every transition is moved up by 0.70 eV, which makes the least direct gap 5.13 eV, as in HSE06. The band gap in HSE06 is 5.08 eV, and without phonons nothing is absorbed between the two.", "The transition across r²SCAN's least direct gap, at the zone-boundary point k = (0, 0.5, 1), is weak: its Kane energy 2|p|²/m is 0.46 eV, as a mean over polarisations (0.46 across c and 0.44 along c). The first transition at that point whose mean Kane energy is 1 eV or more lies 0.48 eV higher.", "Up to 12 eV, the mean ε₂, smoothed by 0.1 eV, has peaks of 4.6 at 5.8 eV, 2.0 at 8.1 eV and 1.3 at 10.8 eV."]}, "run_times": {"this_property": ["HSE06 single point with band energies (10 atoms, 3×3×3 k-mesh, bands at 4 k-points): 29 s on 16 vCPUs (Intel Xeon).", "r²SCAN single point with independent-particle optics (10 atoms, 98 k-points, 81 bands, k·p interpolation between the k-points): 27 s on 4 vCPUs (AMD EPYC).", "r²SCAN single point with independent-particle optics (10 atoms, 98 k-points, 1 k-point for the optics, 21 empty bands): 11 s on 4 vCPUs (AMD EPYC).", "Together these used 10 vCPU-minutes."]}}